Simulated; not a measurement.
{"formula": "Y3Pd2Ge4", "space_group": "C2/m", "property": "electric field gradients and quadrupole couplings", "method": {"name": "r²SCAN", "program": "our DFT code", "known_error": "In our tests on 74 crystals, 83 quadrupole couplings of various elements lay typically 10% from the measured ones, and within 25% four times in five, though small ones can be far off."}, "notes": ["The gradients are for atoms at rest. Vzz is the tensor's principal value of largest size. A coupling is the size of eQVzz/h, for the isotope's tabulated quadrupole moment Q (Stone, IAEA, INDC(NDS)-0833, 2021). A site's number counts its element's sites in the structure's order.", "The gradient at Pd is what is left of large parts that cancel. In our repeats of gradients over 0.3 × 10²¹ V/m² that passed our other checks, our DFT code's and VASP's sizes differed by over a quarter at 3 of 36 sites of Pd and 12 of 55 of Pt."], "caution": "Some of these results are doubtful; see the notes after them.", "structure": {"cell": {"a": 10.803, "b": 4.283, "c": 8.272, "beta": 103.89}, "sites": [["Y", "2a", 0, 0, 0], ["Y", "4i", 0.3357, 0, 0.3347], ["Pd", "4i", 0.3918, 0, 0.7202], ["Ge", "4i", 0.057, 0, 0.3875], ["Ge", "4i", 0.2778, 0, 0.9384]], "relaxed_in": "r²SCAN", "starting_structure": "a calculated one from the Alexandria database"}, "values": {"sites": {"Y1": {"Vzz_1e21_V_per_m2": 2.62, "asymmetry": 0.68}, "Y2": {"Vzz_1e21_V_per_m2": -1.92, "asymmetry": 0.45}, "Pd": {"Vzz_1e21_V_per_m2": 9.57, "asymmetry": 0.2, "isotope": "105Pd", "quadrupole_coupling_size_MHz": 153, "highest_NQR_line_MHz": 45.5}, "Ge1": {"Vzz_1e21_V_per_m2": -6.33, "asymmetry": 0.82, "Vzz_axis": "along b", "isotope": "73Ge", "quadrupole_coupling_size_MHz": 30.0, "highest_NQR_line_MHz": 4.72}, "Ge2": {"Vzz_1e21_V_per_m2": 11.1, "asymmetry": 0.05, "Vzz_axis": "along b", "isotope": "73Ge", "quadrupole_coupling_size_MHz": 52.4, "highest_NQR_line_MHz": 8.74}}}, "ground_state": {"method": "r²SCAN", "program": "our DFT code", "energy_above_hull_meV_per_atom": 20, "magnetic_order": "none"}, "notes_on_the_results": {"notes": ["By Löwdin's projections, Ge1's p orbital along the axis of Vzz holds 1.12 electrons, and the two across it 1.03 each on average; Ge2's p orbital along the axis of Vzz holds 0.84 electrons, and the two across it 1.11 each on average. These counts move charge from anions to cations, so they compare only between sites with like neighbours, and to about 0.03 electron. In our tests such counts followed large changes of a gradient, but not always those of about 10%.", "At Y1, Y2 and Pd, a coarser mesh of k-points may change the gradient by up to a quarter, or by 0.04 × 10²¹ V/m² where it is small.", "Where the asymmetry is near 1, Vzz's sign and axis say little."]}, "run_times": {"this_property": ["Our DFT code, r²SCAN single point with electric field gradients, 2 runs (9 atoms): 29 s (1,176 k-points) and 57 s (2,430 k-points) on 16 vCPUs (Intel Xeon).", "Our DFT code, r²SCAN single point (9 atoms, 480 k-points): 14 s on 16 vCPUs (AMD EPYC).", "Together these used 27 vCPU-minutes."]}}